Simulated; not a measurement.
{"formula": "Na7Co2O6", "space_group": "C2/c", "property": "relaxed structure and ground state", "method": {"name": "revPBE+D3", "program": "dft", "in_general": "The crystal is relaxed with density functional theory in a plane-wave PAW code, using revPBE+D3, with spin. That is revPBE, a GGA functional, with the D3(BJ) correction for dispersion forces. DFT starts from a learned potential's guess (PET-MAD or PET-OMat) where that lies near the starting structure, and from the starting structure too where the guess goes far. A few collinear magnetic orders are tried wherever a moment survives, and the relaxation keeps the starting symmetry unless such an order lowers it. All this is at 0 K, for perfectly ordered crystals, without zero-point energy, spin–orbit coupling or a Hubbard U.", "caveats": ["The ground state's runs didn't search the filling of the open d or f shell, so a state of lower energy, perhaps with a gap, may have been missed."]}, "structure": {"cell": {"a": 14.562, "b": 5.713, "c": 10.511, "beta": 106.3}, "sites": [["Na", "4e", 0, 0.0751, 0.25], ["Na", "8f", 0.0566, 0.3605, 0.6445], ["Na", "8f", 0.1671, 0.4083, 0.4039], ["Na", "8f", 0.2273, 0.0355, 0.8093], ["Co", "8f", 0.1245, 0.1109, 0.0374], ["O", "8f", 0.0977, 0.2288, 0.8731], ["O", "8f", 0.1177, 0.272, 0.1852], ["O", "8f", 0.1754, 0.1789, 0.5844]], "relaxed_in": "revPBE+D3", "starting_structure": "a measured one from the Crystallography Open Database", "before_relaxation": {"space_group": "C2/c", "cell": {"a": 14.603, "b": 5.813, "c": 10.586, "beta": 104.97}, "sites": [["Na", "4e", 0, 0.0718, 0.25], ["Na", "8f", 0.0603, 0.3633, 0.6507], ["Na", "8f", 0.167, 0.4054, 0.4053], ["Na", "8f", 0.2239, 0.0334, 0.806], ["Co", "8f", 0.1238, 0.1159, 0.039], ["O", "8f", 0.0958, 0.2322, 0.8764], ["O", "8f", 0.1205, 0.2742, 0.1872], ["O", "8f", 0.1733, 0.1696, 0.5803]]}}, "values": {"volume_Å3_per_atom": 13.99, "density_g_per_cm3": 2.97, "formation_energy_eV_per_atom": -1.283, "band_gap_eV": 0.0, "magnetic_order": "antiferromagnetic", "net_spin_moment_μB_per_formula_unit": 0.0, "largest_atomic_spin_moment_μB": 2.35}, "measured": ["Measured at an unlisted temperature: a = 14.603 Å, b = 5.813 Å, c = 10.586 Å and β = 104.97° (Sofin et al., Solid State Sciences 6, 1163, 2004; COD 1534980). The relaxed volume is 3.3% smaller. In the measured cell, the relaxed fractional coordinates put every atom within 0.08 Å of its measured place."], "notes_on_the_results": {"notes": ["Relaxed Na₇Co₂O₆: space group C2/c, 30 atoms in the primitive cell, 13.99 Å³ per atom, 2.97 g/cm³", "Neighbours: Na1 and Na2 have 4 O at 2.25 to 2.43 Å [NaO₄, with angles of 86 to 129°]. Na3 has 4 O at 2.28 to 2.34 Å [NaO₄, with angles of 90 to 126°]. Na4 has 5 O at 2.41 to 2.55 Å [distorted NaO₅ square pyramid]. Co has 3 O (1 at 1.79, 1 at 1.82 and 1 at 1.83 Å) [CoO₃ trigonal plane]. O1, O2 and O3 have 1 Co at 1.79 to 1.83 Å and 5 Na at 2.25 to 2.55 Å. The shortest Na–Na distance is 2.94 Å, Na–Co 2.95 Å and Co–Co 3.71 Å.", "Formation energy: −1.283 eV per atom, from bcc Na (space group Im-3m), ferromagnetic hcp Co (space group P6_3/mmc) and O₂ molecules.", "Magnetism: antiferromagnetic, with no net moment. Spins are opposed in all of the Co–Co pairs at 3.71 Å and in all at 4.26 Å. The spins form alternating (010) layers, 1.3 to 1.6 Å apart. The moments within atomic spheres, whose radii are about 0.4 of each atom's shortest bond and so grow with it, are Co ±2.35, O1 ±0.26, O2 ±0.25, O3 ±0.26 μB.", "This is the lowest state found from 11 collinear starts. On the structure relaxed from parallel spins, rougher runs with fewer k-points give the states these energies in meV per Co, by the share of Co–Co pairs that are opposed: this order (all at 3.71 Å, all at 4.26 Å and all at 5.41 Å), −7.9; all at 3.71 Å, none at 4.26 Å and none at 5.41 Å, −5.2; none at 3.71 Å, all at 4.26 Å and all at 5.41 Å, −2.9; parallel, 0. With the full k-points, and relaxed only where that promised a gain, this state lies 7.9 meV per Co below parallel spins. Relaxing this order promised next to no gain, so its structure is the one to which the parallel start relaxed. The list leaves out further states, from +0.2 up.", "Band gap (revPBE+D3): none, or under 0.05 eV. Its Fermi level lies less than 0.1 eV above a gap of about 0.6 eV, with 2 electrons between them for every 30 atoms. The density of states at the Fermi level, averaged over about 0.1 eV, is 0.64 per eV per atom."]}, "run_times": {"this_calculation": ["The learned potential PET-OMat, first guess at the structure, which DFT may not use (30 atoms): 11 s on 4 vCPUs (AMD EPYC).", "revPBE+D3 single point (30 atoms, 24 k-points, spin-polarised): 27 s on 4 vCPUs (AMD EPYC).", "revPBE+D3 single point, 13 runs: from 9 s (30 atoms, 100 k-points, light settings) to 92 s (30 atoms, 240 k-points, spin-polarised) on 16 vCPUs, summing to 6.2 min.", "revPBE+D3 relaxation (30 atoms, 108 k-points, spin-polarised, 6 steps): 31 s on 16 vCPUs (AMD EPYC).", "revPBE+D3 single point with band energies (30 atoms, 240 k-points, bands at 166 k-points, spin-polarised): 3.1 min on 16 vCPUs (AMD EPYC).", "s-dftd3, D3 dispersion energies at several volumes (30 atoms): 1 s on 4 vCPUs (Intel Xeon).", "Together these used 2.7 vCPU-hours."]}}